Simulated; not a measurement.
{"reaction": "BMe2(hmds) → BMe2 + hmds", "what": "Loss of hmds from (bis(trimethylsilyl)amino)dimethylborane as a radical, in the gas", "ligands": {"Me": "methyl", "hmds": "bis(trimethylsilyl)amido"}, "about": "Each species is calculated as one uncharged molecule in vacuum, in its lowest form found, whatever its form in a real solid, liquid or vapour. Molecules are chosen to fill series, and some have never been made.", "series": ["Loss of hmds from MMe2(hmds) as a radical, in the gas", "Loss of X from BMe2X as a radical, in the gas", "Loss of hmds from B(hmds)Z2 as a radical, in the gas"], "method": {"program": "The DFT code, in Gaussian basis sets, with all electrons and scalar relativity (X2C).", "structures": "Shapes, conformers and spins were searched with the learned potential OrbMol-v2. The lowest few of each spin were then relaxed in PBE0-D3(BJ), which also gave the harmonic vibrations. That used x2c-TZVPPall on C and H, and the energies' basis on other atoms.", "energies": "Single points on those structures, each with a search for lower electronic states, in x2c-TZVPPall (quadruple zeta from K on) with added diffuse functions, and with no counterpoise correction. Open shells are unrestricted, and so is a singlet where that lowers it. Each species has the spin that is lowest in ωB97M-V, which is the main method. ωB97M(2) is a double hybrid.", "CCSD(T)": "On restricted Hartree–Fock orbitals, in x2c-TZVPPall, plus MP2's change on going to x2c-QZVPPall with added diffuse functions. Hf to Hg instead have cc-pwCVTZ-PP and cc-pwCVQZ-PP, with core potentials. The valence is correlated, with any shells just under it, and the rest is frozen. It isn't extrapolated to a complete basis.", "thermal_terms": "An ideal gas at 1 bar, of rigid rotors with PBE0-D3(BJ)'s unscaled harmonic vibrations. The entropy of modes under about 100 cm⁻¹ is damped by Grimme's formula. Only one conformer counts, so entropies and free energies of floppy molecules are rough. All the methods share these terms, and the spin–orbit shift.", "charges_and_bond_orders": "Intrinsic charges and spin populations come from the DFT code's own form of intrinsic atomic orbitals, and bond orders are Wiberg–Mayer indices in similar orbitals.", "spin_orbit_coupling": "Only degenerate radicals' first-order lowering is counted, from their PBE0 orbitals, or for a free atom from the DFT code's built-in PBE atom."}, "check_against_measurements": "This reaction counts as unchecked, as the check had too few cases like it. On 36 measured main-group bond enthalpies (nearly all to H, halogens or alkyls, and none of them to Ga or In), ωB97M-V is off by a mean of 10 kJ/mol (3.1%), and passes the marks that were set beforehand.", "check_of_the_search": "Of 139 random reactions that were searched again, with 2.5 times the effort and other random starts, 0 of 263 species and 2 of 32 saddles came out over 4 kJ/mol lower. The largest fall in a barrier was 41 kJ/mol (13%). The reaction enthalpies moved by a mean of 0.1 kJ/mol (0.04%). That leaves out 1 whose repeat hadn't ended.", "products_less_reactants": {"enthalpy_at_298_K_kJ_per_mol": {"ωB97M-V": 542.1, "PBE0-D3(BJ)": 516.1, "r²SCAN-D4": 494.6, "ωB97M(2)": 542.7, "CCSD(T)": 539.2}, "agreement": "The 5 values agree on its sign. They span 48 kJ/mol, or 9% of ωB97M-V's.", "its_parts_kJ_per_mol": {"ωB97M-V electronic energy": 560.0, "spin–orbit shift": 0.0, "PBE0-D3(BJ) zero-point energy": -23.8, "heating to 298 K": 5.9}, "PBE0-D3(BJ)_entropy_at_298_K_J_per_mol_K": 235, "ωB97M-V_Gibbs_energy_at_1_bar_kJ_per_mol": {"298 K": 472, "500 K": 425, "700 K": 379}, "D3(BJ)_dispersion's_part_of_PBE0's_value_kJ_per_mol": 27.6}, "the_broken_bond_in_PBE0-D3(BJ)": {"ligand": "hmds", "distances_Å": {"B–N": 1.433}, "bond_order": 1.26, "relaxed_force_constant_N_per_m": 516, "ligand's_intrinsic_charge_e": -0.06, "ligand's_Bader_charge_e": -0.73, "electronic_energy_to_part_the_unrelaxed_fragments_kJ_per_mol": 569, "their_relaxation_afterwards_kJ_per_mol": {"the rest": -14, "the ligand": -21}}, "ceilings_on_the_rate": {"method": "A rough ceiling, as no path was searched: the equilibrium constant, times the rate at which the two products would rejoin if every collision of hard spheres 5 Å across did so, and at most kT/h. A barrier to rejoining, a change of spin or the need to line up makes the real rate lower, perhaps by powers of ten. It's the forward rate alone, in the high-pressure limit, so a small molecule at a reactor's pressure can be far slower, and a surface far faster. The rates aren't checked against measurements, and an error of 10 kJ/mol changes one 8-fold at 300 °C. The methods share their entropies, whose error can be tenfold too, and isn't in the spread.", "200 °C": {"log10_of_the_rate_per_s": {"ωB97M-V": -37.8, "PBE0-D3(BJ)": -34.9, "r²SCAN-D4": -32.5, "ωB97M(2)": -37.9, "CCSD(T)": -37.5}, "spread_across_methods_in_powers_of_ten": 5.3, "in_ωB97M-V": {"set_by": "the products' parting", "ΔH_kJ_per_mol": 542, "log10_of_the_prefactor_of_exp(−ΔH/RT)_per_s": 22.0}}, "300 °C": {"log10_of_the_rate_per_s": {"ωB97M-V": -27.4, "PBE0-D3(BJ)": -25.0, "r²SCAN-D4": -23.1, "ωB97M(2)": -27.5, "CCSD(T)": -27.1}, "spread_across_methods_in_powers_of_ten": 4.4, "in_ωB97M-V": {"set_by": "the products' parting", "ΔH_kJ_per_mol": 541, "log10_of_the_prefactor_of_exp(−ΔH/RT)_per_s": 21.9}}, "400 °C": {"log10_of_the_rate_per_s": {"ωB97M-V": -20.1, "PBE0-D3(BJ)": -18.1, "r²SCAN-D4": -16.5, "ωB97M(2)": -20.2, "CCSD(T)": -19.9}, "spread_across_methods_in_powers_of_ten": 3.7, "in_ωB97M-V": {"set_by": "the products' parting", "ΔH_kJ_per_mol": 541, "log10_of_the_prefactor_of_exp(−ΔH/RT)_per_s": 21.8}}}, "species": [{"species": "BMe2(hmds)", "name": "(bis(trimethylsilyl)amino)dimethylborane", "formula": "C8H24BNSi2", "spin": "singlet", "starts_relaxed": {"by the learned potential": 32, "by DFT, until clearly higher": 2}, "in_PBE0-D3(BJ)": {"bonds_to_the_centre": [{"ligand": "Me", "count": 2, "distances_Å": {"B–C": 1.584}, "bond_order": 0.99, "relaxed_force_constant_N_per_m": 345, "ligand's_intrinsic_charge_e": -0.15}, {"ligand": "hmds", "count": 1, "distances_Å": {"B–N": 1.433}, "bond_order": 1.26, "relaxed_force_constant_N_per_m": 516, "ligand's_intrinsic_charge_e": -0.06}], "angles_degrees": {"C–B–C": [115], "C–B–N": [123]}, "centre's_charge_e": {"intrinsic": 0.37, "Bader": 2.08}, "dipole_moment_D": 0.54, "highest_filled_level_eV": -7.02, "orbital_gap_eV": 6.72, "zero_point_energy_kJ_per_mol": 809.5, "entropy_at_298_K_J_per_mol_K": 585, "strongest_harmonic_infrared_bands_[cm⁻¹,km/mol]": [[864, 232], [903, 250], [968, 210], [1298, 206], [1334, 452]], "atoms_Å": "B 0.000 0.000 0.000; C -1.369 -0.034 0.795; H -1.500 0.871 1.396; H -1.514 -0.895 1.448; H -2.191 -0.024 0.071; C 0.058 1.048 -1.186; H -0.360 1.996 -0.832; H 1.052 1.252 -1.586; H -0.583 0.740 -2.018; C 0.615 -3.068 2.309; Si 1.347 -1.375 1.996; C 0.632 -0.151 3.224; C 3.183 -1.375 2.390; N 1.104 -0.852 0.330; Si 2.218 -1.379 -0.932; C 3.744 -0.298 -1.008; C 2.700 -3.169 -0.633; C 1.398 -1.417 -2.617; H 1.089 -3.834 1.694; H 0.739 -3.352 3.358; H -0.454 -3.075 2.085; H 0.877 0.877 2.946; H -0.448 -0.222 3.343; H 1.089 -0.345 4.198; H 3.799 -2.004 1.749; H 3.575 -0.356 2.338; H 3.313 -1.723 3.418; H 4.316 -0.340 -0.080; H 4.399 -0.616 -1.823; H 3.471 0.745 -1.185; H 3.408 -3.468 -1.411; H 1.822 -3.811 -0.726; H 3.165 -3.373 0.330; H 0.404 -1.867 -2.563; H 2.006 -2.046 -3.273; H 1.303 -0.440 -3.087"}}, {"species": "BMe2", "name": "dimethylboron", "formula": "C2H6B", "spin": "doublet", "⟨S²⟩_in_ωB97M-V": 0.751, "starts_relaxed": {"by the learned potential": 16, "by DFT, until clearly higher": 1}, "in_PBE0-D3(BJ)": {"bonds_to_the_centre": [{"ligand": "Me", "count": 2, "distances_Å": {"B–C": 1.544}, "bond_order": 1.09, "relaxed_force_constant_N_per_m": 382, "ligand's_intrinsic_charge_e": -0.12}], "angles_degrees": {"C–B–C": [129]}, "centre's_charge_e": {"intrinsic": 0.25, "Bader": 1.37}, "centre's_intrinsic_spin_population": 0.91, "dipole_moment_D": 1.06, "highest_filled_level_eV": -4.94, "orbital_gap_eV": 4.09, "zero_point_energy_kJ_per_mol": 193.3, "entropy_at_298_K_J_per_mol_K": 291, "strongest_harmonic_infrared_bands_[cm⁻¹,km/mol]": [[1009, 20], [1174, 29], [1328, 125], [1450, 16], [3056, 39]], "atoms_Å": "B 0.000 0.000 0.000; C -0.591 -1.391 -0.316; H -1.678 -1.278 -0.183; H -0.285 -2.186 0.365; H -0.435 -1.714 -1.353; C 0.295 1.178 -0.953; H -0.325 1.179 -1.859; H 1.333 1.023 -1.287; H 0.269 2.165 -0.491"}}, {"species": "hmds", "name": "bis(trimethylsilyl)aminyl radical", "formula": "C6H18NSi2", "smiles": "C[Si](C)(C)[N][Si](C)(C)C", "spin": "doublet", "⟨S²⟩_in_ωB97M-V": 0.754}], "run_times": ["search over shapes, conformers and spins, with the learned potential OrbMol-v2, 3 runs (9 to 36 atoms): 27 to 214 s each on 4 vCPUs (AMD EPYC, Intel Xeon).", "PBE0-D3(BJ) relaxations and vibrations, in the DFT code (36 atoms): 210 s on 16 vCPUs (AMD EPYC).", "single points in four functionals, with PBE0's charges and bond orders, in the DFT code (36 atoms): 208 s on 16 vCPUs (AMD EPYC).", "PBE0-D3(BJ) relaxations and vibrations, in the DFT code (9 atoms): 55 s on 4 vCPUs (AMD EPYC).", "single points in four functionals, with PBE0's charges and bond orders, in the DFT code (9 atoms): 56 s on 4 vCPUs (AMD EPYC).", "PBE0-D3(BJ) relaxations and vibrations, in the DFT code (27 atoms): 251 s on 8 vCPUs (AMD EPYC).", "single points in four functionals, with PBE0's charges and bond orders, in the DFT code (27 atoms): 218 s on 8 vCPUs (AMD EPYC).", "CCSD(T) in a triple-zeta basis, and MP2 in a quadruple-zeta one, in the DFT code, 2 runs (27 to 36 atoms): 51 to 80 s each on one H200.", "CCSD(T) in a triple-zeta basis, and MP2 in a quadruple-zeta one, in the DFT code (9 atoms): 32 s on 8 vCPUs (AMD EPYC).", "PBE0-D3(BJ) single points of the two unrelaxed fragments, in the DFT code (27 atoms): 22 s on 8 vCPUs (AMD EPYC)."]}